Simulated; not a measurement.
{"series": "Permittivity and gap: anatase TiO₂ with n times 4 P for Ti and 1 Ti vacancy, in the lowest arrangement found, stress-free", "what_changes": "the share", "about": "These values are gathered from the members' own records, and the series may have further members that aren't given here. A pair of members is compared in the methods that have both. The methods disagree on it if two put it in opposite orders, each by more than any stated margin, and it's otherwise too close to tell if one is within that margin. Signs are counted likewise. A percentage is null where the mean size is within the margin. Agreement between methods doesn't show that they're right.", "quantities": [{"quantity": "1000 over the mean static permittivity", "methods_and_checks": [{"for": ["n = 0"], "about": "DFT in VASP at 0 K, in small ordered cells, from structures that the learned potential PET-MAD proposed. Each functional has its own relaxations. A ferroelectric cell's permittivity is that of one frozen domain. So a dopant or strain that makes it more polar can lower it here, and yet raise it at room temperature, by bringing the Curie point nearer. No such permittivity has a check against measurements. Of the checks against measurements that bear on such cells, r²SCAN+rVV10 passed 1 and missed 2, as the members' records say."}, {"for": ["n = 1 in 16 formula units, Ti₁₁P₄O₃₂", "n = 1 in 12 formula units, Ti₇P₄O₂₄"], "about": "DFT in VASP at 0 K, in small ordered cells, from structures that the learned potential PET-MAD proposed. Each functional has its own relaxations. A ferroelectric cell's permittivity is that of one frozen domain. So a dopant or strain that makes it more polar can lower it here, and yet raise it at room temperature, by bringing the Curie point nearer. No such permittivity has a check against measurements. Of the checks against measurements that bear on such cells, r²SCAN+rVV10 passed 1 and missed 3, as the members' records say. It missed the check of changes with doping and alloying. A doped cell is one arrangement in one shape of cell, either of which can decide the sign of a change."}], "members": [{"member": "n = 0", "r²SCAN+rVV10": 21.0, "PBEsol": 19.3, "LDA": 22.4}, {"member": "n = 1 in 16 formula units, Ti₁₁P₄O₃₂", "note": "As the cell repeats, its added P atoms form endless rows of sites under 4 Å apart, with the arrangement that is lowest in r²SCAN+rVV10 and PBEsol. As the cell repeats, its added P atoms form endless sheets of sites under 4 Å apart, with the arrangement that is lowest in the LDA. By formal charges, its ions' shifts give a polarisation in µC/cm² of 38.2 in r²SCAN+rVV10, 35.8 in PBEsol and 30.6 in the LDA. The anatase cell ends in another form in the LDA than in r²SCAN+rVV10 and PBEsol, so their values are for different structures, in which some distances differ by about 0.9 Å or more, even at one volume. Its own record lists a doubt.", "r²SCAN+rVV10": 42.6, "PBEsol": 44.6, "LDA": 34.8}, {"member": "n = 1 in 12 formula units, Ti₇P₄O₂₄", "note": "By formal charges, its ions' shifts give a polarisation in µC/cm² of 14.9 in r²SCAN+rVV10, 14 in PBEsol and 15 in the LDA. Its own record lists a doubt.", "r²SCAN+rVV10": 48.4, "PBEsol": 45.9, "LDA": 50.7}], "agreement": {"margin": 0.5, "all methods": {"on_each_member's_sign": {"agree": 3, "disagree": 0}, "on_each_pair's_order": {"agree": 3, "disagree": 0}}, "PBEsol against r²SCAN+rVV10": {"on_each_member's_sign": {"agree": 3, "disagree": 0}, "on_each_pair's_order": {"agree": 3, "disagree": 0}, "mean_difference": -0.733, "mean_absolute_difference_as_percent_of_the_mean_size": 5.5, "mean_absolute_difference_in_changes_between_members_as_percent_of_their_mean_size": 16.4}, "LDA against r²SCAN+rVV10": {"on_each_member's_sign": {"agree": 3, "disagree": 0}, "on_each_pair's_order": {"agree": 3, "disagree": 0}, "mean_difference": -1.37, "mean_absolute_difference_as_percent_of_the_mean_size": 10.3, "mean_absolute_difference_in_changes_between_members_as_percent_of_their_mean_size": 36.9}}}, {"quantity": "the permittivity between fields of ±1 MV/cm along the most polarisable axis", "methods_and_checks": [{"for": ["n = 0"], "about": "DFT in VASP at 0 K, in small ordered cells, from structures that the learned potential PET-MAD proposed. Each functional has its own relaxations. Of the checks against measurements that bear on such cells, r²SCAN+rVV10 passed none and missed 1, as the members' records say."}, {"for": ["n = 1 in 16 formula units, Ti₁₁P₄O₃₂", "n = 1 in 12 formula units, Ti₇P₄O₂₄"], "about": "DFT in VASP at 0 K, in small ordered cells, from structures that the learned potential PET-MAD proposed. Each functional has its own relaxations. Of the checks against measurements that bear on such cells, r²SCAN+rVV10 passed none and missed 1, as the members' records say. A doped cell is one arrangement in one shape of cell, either of which can decide the sign of a change."}], "members": [{"member": "n = 0", "r²SCAN+rVV10": 57.3, "PBEsol": 62.6, "LDA": 53.1}, {"member": "n = 1 in 16 formula units, Ti₁₁P₄O₃₂", "note": "As the cell repeats, its added P atoms form endless rows of sites under 4 Å apart, with the arrangement that is lowest in r²SCAN+rVV10 and PBEsol. As the cell repeats, its added P atoms form endless sheets of sites under 4 Å apart, with the arrangement that is lowest in the LDA. The anatase cell ends in another form in the LDA than in r²SCAN+rVV10 and PBEsol, so their values are for different structures, in which some distances differ by about 0.9 Å or more, even at one volume. Its own record lists a doubt.", "r²SCAN+rVV10": 30.7, "PBEsol": 33.7, "LDA": 46.6}, {"member": "n = 1 in 12 formula units, Ti₇P₄O₂₄", "note": "Its own record lists a doubt.", "r²SCAN+rVV10": 26.7, "PBEsol": 29.0, "LDA": 24.6}], "agreement": {"margin": 1.6, "all methods": {"on_each_member's_sign": {"agree": 3, "disagree": 0}, "on_each_pair's_order": {"agree": 3, "disagree": 0}}, "PBEsol against r²SCAN+rVV10": {"on_each_member's_sign": {"agree": 3, "disagree": 0}, "on_each_pair's_order": {"agree": 3, "disagree": 0}, "mean_difference": 3.53, "mean_absolute_difference_as_percent_of_the_mean_size": 9.2, "mean_absolute_difference_in_changes_between_members_as_percent_of_their_mean_size": 9.8}, "LDA against r²SCAN+rVV10": {"on_each_member's_sign": {"agree": 3, "disagree": 0}, "on_each_pair's_order": {"agree": 3, "disagree": 0}, "mean_difference": 3.2, "mean_absolute_difference_as_percent_of_the_mean_size": 19.4, "mean_absolute_difference_in_changes_between_members_as_percent_of_their_mean_size": 65.7}}}, {"quantity": "the gap, in eV", "methods_and_checks": [{"for": ["n = 0"], "about": "DFT in VASP at 0 K, in small ordered cells, from structures that the learned potential PET-MAD proposed. Each functional has its own relaxations, but for the hybrids and any G₀W₀, which are on the r²SCAN+rVV10 structures. Of the checks against measurements that bear on such cells, HSE06 passed 1 and missed none, as the members' records say."}, {"for": ["n = 1 in 16 formula units, Ti₁₁P₄O₃₂", "n = 1 in 12 formula units, Ti₇P₄O₂₄"], "about": "DFT in VASP at 0 K, in small ordered cells, from structures that the learned potential PET-MAD proposed. Each functional has its own relaxations, but for the hybrids and any G₀W₀, which are on the r²SCAN+rVV10 structures. Of the checks against measurements that bear on such cells, HSE06 passed 1 and missed none, as the members' records say. A doped cell is one arrangement in one shape of cell, either of which can decide the sign of a change."}], "members": [{"member": "n = 0", "r²SCAN+rVV10": 2.55, "PBEsol": 2.14, "LDA": 2.11, "HSE06": 3.69, "dielectric-dependent hybrid": 3.5, "G₀W₀": 3.91}, {"member": "n = 1 in 16 formula units, Ti₁₁P₄O₃₂", "note": "As the cell repeats, its added P atoms form endless rows of sites under 4 Å apart, with the arrangement that is lowest in r²SCAN+rVV10 and PBEsol. As the cell repeats, its added P atoms form endless sheets of sites under 4 Å apart, with the arrangement that is lowest in the LDA. The anatase cell ends in another form in the LDA than in r²SCAN+rVV10 and PBEsol, so their values are for different structures, in which some distances differ by about 0.9 Å or more, even at one volume. Its own record lists a doubt.", "r²SCAN+rVV10": 2.89, "PBEsol": 2.55, "LDA": 2.26, "HSE06": 4.1, "dielectric-dependent hybrid": 4.47}, {"member": "n = 1 in 12 formula units, Ti₇P₄O₂₄", "note": "Its own record lists a doubt.", "r²SCAN+rVV10": 3.05, "PBEsol": 2.62, "LDA": 2.66, "HSE06": 4.28, "dielectric-dependent hybrid": 4.66}], "agreement": {"margin": 0.02, "all methods": {"on_each_member's_sign": {"agree": 3, "disagree": 0}, "on_each_pair's_order": {"agree": 3, "disagree": 0}}, "PBEsol against r²SCAN+rVV10": {"on_each_member's_sign": {"agree": 3, "disagree": 0}, "on_each_pair's_order": {"agree": 3, "disagree": 0}, "mean_difference": -0.393, "mean_absolute_difference_as_percent_of_the_mean_size": 13.9, "mean_absolute_difference_in_changes_between_members_as_percent_of_their_mean_size": 18.0}, "LDA against r²SCAN+rVV10": {"on_each_member's_sign": {"agree": 3, "disagree": 0}, "on_each_pair's_order": {"agree": 3, "disagree": 0}, "mean_difference": -0.487, "mean_absolute_difference_as_percent_of_the_mean_size": 17.2, "mean_absolute_difference_in_changes_between_members_as_percent_of_their_mean_size": 48.0}, "HSE06 against r²SCAN+rVV10": {"on_each_member's_sign": {"agree": 3, "disagree": 0}, "on_each_pair's_order": {"agree": 3, "disagree": 0}, "mean_difference": 1.19, "mean_absolute_difference_as_percent_of_the_mean_size": 42.2, "mean_absolute_difference_in_changes_between_members_as_percent_of_their_mean_size": 18.0}, "dielectric-dependent hybrid against r²SCAN+rVV10": {"on_each_member's_sign": {"agree": 3, "disagree": 0}, "on_each_pair's_order": {"agree": 3, "disagree": 0}, "mean_difference": 1.38, "mean_absolute_difference_as_percent_of_the_mean_size": 48.8, "mean_absolute_difference_in_changes_between_members_as_percent_of_their_mean_size": 132.0}}}]}